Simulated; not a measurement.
{"formula": "GaAlP2", "space_group": "R3m", "property": "point defect", "of": {"defect": "interstitial Al"}, "method": {"name": "r²SCAN supercell at one k-point, searched from several starting structures in PBEsol, corrected for its size, and set against HSE06's band edges", "program": "VASP 6.6.1, with our DFT code for the band edges and the permittivity, and pydefect 0.10.1 for the correction", "known_error": "This sort of defect wasn't checked systematically, but donors' levels deeper than 0.1 eV were 0.4 eV from measured ones on average, and anion vacancies' 0.6 eV; formation energies were 0.5 eV off for Schottky and Frenkel pairs, nearly all in halides, and a like calculation of neutral oxygen vacancies was 0.8 eV off."}, "notes": ["Charges from +3 to +1 were calculated, in a supercell of 48 atoms whose images lie 10.2 Å apart. There, at one mean-value k-point, away from Γ, VASP relaxed 15 defect structures with PBEsol, and then, with r²SCAN, the best at each charge that the defect held. A relaxation stops, often at its first step in the second functional, once it is predicted to gain under 4 meV more in the first or 8 meV in the second, and that gain is counted. One that runs out of steps may have up to 50 meV left. The size correction (after Kumagai and Oba) uses a static permittivity of 10.4 to 10.5 by axis.", "The remaining notes are on the crystal's structure and ground state.", "The gap in r²SCAN is typically 20 to 30% too narrow, by our tests."], "caution": "Some of these results are doubtful; see the notes after them.", "structure": {"cell": {"a": 3.866, "c": 18.936}, "sites": [["Ga", "3a", 0, 0, 0], ["Al", "3a", 0, 0, 0.4997], ["P", "3a", 0, 0, 0.125], ["P", "3a", 0, 0, 0.6249]], "relaxed_in": "r²SCAN", "starting_structure": "a guess, made by putting other elements into another crystal's structure, and relaxing or resizing it with learned potentials"}, "values": {"host_band_gap_eV": 2.26, "stable_charges": [3, 1], "further_charges_may_be_stable": true, "transition_levels": [{"charges": "+3/+1", "above_valence_band_eV": 0.75, "below_conduction_band_eV": 1.51}], "formation_energy_with_fermi_level_at_valence_band_top_eV": {"+3": 0.38, "+2": 1.37, "+1": 1.87}, "formation_energy_with_fermi_level_in_mid_gap_eV": 3.0, "growth_for_these_energies": {"favours_the_defect": "most", "chemical_potentials_from_elements_at_0_K_eV": {"Al": -0.44}, "in_equilibrium_with": ["elemental Ga", "solid AlP from the Materials Project"]}, "opposite_growth": {"chemical_potentials_from_elements_at_0_K_eV": {"Al": -1.49}, "in_equilibrium_with": ["elemental P", "solid GaP from the Materials Project"], "adds_to_formation_energy_eV": 1.05}, "capture_of_a_carrier": {"charge_before": 3, "captures": "electron", "zero_phonon_line_eV": 1.26, "relaxation_energy_eV": 0.08, "mean_phonon_energy_meV": null, "huang_rhys_factor": null, "classical_barrier_to_nonradiative_capture_eV": null, "emission_peak_if_radiative_eV": 1.19, "emission_width_at_300_K_eV": 0.15}}, "ground_state": {"method": "r²SCAN", "program": "our DFT code", "energy_above_hull_meV_per_atom": 3, "magnetic_order": "none"}, "notes_on_the_results": {"notes": ["Aligned by the mean electrostatic potential, HSE06's valence-band top lies 0.29 eV below r²SCAN's, and its conduction-band bottom 0.09 eV above r²SCAN's, whose gap is 1.89 eV with the supercell's settings. Unless it is said below, a deep level stays put while those edges move, so its depth changes by that edge's shift.", "The level (+3/+1) takes more than one electron at once (negative U), and there the charge +2 lies 0.25 eV higher.", "At a charge of +3, it has 4 P at 2.36 Å. At a charge of +1, it has 4 P at 2.30 to 2.46 Å and 1 Ga at 2.55 Å, and one Ga atom has moved 2.3 Å away from it.", "These energies put the crystal 3 meV per atom above its competing phases of other formulas, which is within the functional's error, so it is taken as level with them, which narrows the chemical potentials' range or fixes them. From its element at 0 K, whatever else that would form, it costs 0.44 eV less.", "At a charge of +3 the defect can capture an electron from the conduction-band bottom, which frees 1.26 eV. The atoms then move, by 0.8 amu^½ Å in mass-weighted distance, and give 0.08 eV to phonons, so the emission peaks at 1.19 eV. Of that relaxation, 0.02 eV is the correction for the cell's size, mostly for the ions' polarisation beyond it. The motion and its forces are only those within the cell. They relax too little within the cell for the phonons' energy to be told from noise, but by a classical estimate the band is 0.15 eV wide at half its height at 300 K. As it came, that energy is 39 meV, for a Huang–Rhys factor of 1.9, which is only for information. The two states' parabolas cross 4.7 eV up, which is the classical barrier to capture without light. Any error in HSE06's gap passes into these energies. This capture is at the level (+3/+2), 1.00 eV above the valence-band top and 1.26 eV below the conduction-band bottom. That isn't among the levels above, since the state at a charge of +2 misses being stable by 0.25 eV where it comes nearest. In that state, with one unpaired electron and 50% of the atoms' spin on one Al and two Ga, it has 4 P at 2.39 Å, 3 Al at 2.85 to 2.87 Å and 3 Ga at 2.86 Å. With so little relaxation the barrier can't be told from noise either. In our tests in GaN, this method's emission peaks were 0.15 to 0.9 eV too low.", "No run was made at a negative charge, since the search stops where PBEsol shows no level of the defect's own for more electrons, so such a state isn't ruled out. At charges of +3 and +1, five of the structures began with this Al exchanged with a nearby Ga. Low-lying results were relaxed at neighbouring charges too. The promising ones were relaxed with r²SCAN too, and were to count only where they lay over 0.05 eV below the best other structure. In VASP's runs with r²SCAN, those led to a lower structure than the rest of the search did, by 0.81 eV at +1. At +1 this Al has taken the place of one Ga, and lies 0.20 Å from that site. So the defect is there really Al on Ga's site, with an interstitial Ga 2.55 Å away. At +1 that Ga has 4 Al at 2.55 Å and 6 P at 2.69 to 2.80 Å. No barrier between the forms was calculated, so a higher one may persist, with other levels. With a shallow or a trapped carrier, the defect keeps the form that it has at the charge which binds that carrier. Not every stable charge has that form, and a level between two forms holds only in equilibrium, since the atoms have to change places. Once this Al has the site of one Ga, and that atom lies about 4.2 Å away or more, the two are taken as separate defects, and aren't counted here. Those may together cost less.", "No charge more negative than +1 was calculated. The defect may rearrange again to take more carriers, so which of those are stable isn't known.", "These numbers aren't settled, and are only for information. With the Fermi level at the valence-band top, the formation energy came out at 4.08 eV at a charge of 0. Counted from the valence-band top, the runs put the level (+1/0) at 2.21 eV.", "The size correction reaches 2.0 eV, so the energy at a charge of +3 is less sure. Each charge's spin was chosen in PBEsol, at a k-point that splits degenerate levels, so a higher one may be the true one. Only its likeliest places were calculated, so a lower one may have been missed. Only the nearest neighbours are listed, so longer bonds may be left out."]}, "run_times": {"this_property": ["Our DFT code, r²SCAN single point (4 atoms, 108 k-points): 4 s on 4 vCPUs (AMD EPYC).", "Our DFT code, HSE06 single point with band energies (4 atoms, 108 k-points, bands at 1 k-point): 13 s on 16 vCPUs (AMD EPYC).", "Our DFT code, r²SCAN single point with band energies (4 atoms, 256 k-points, bands at 4 k-points): 3 s on 4 vCPUs (AMD EPYC).", "Our DFT code, r²SCAN DFPT Γ-point phonons, permittivity and Born charges with their ground state (4 atoms, 196 k-points, further k-points of its own for the field's response): 23 s on 4 vCPUs (AMD EPYC).", "pydefect, finite-size charge corrections, 22 runs: 1 to 4 s each on 4 vCPUs, summing to 51 s.", "Its runs, timed or not, include those on the perfect crystal, and any on an element, but not those behind its hull of competing phases."]}}